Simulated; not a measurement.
{"formula": "Zr2VPt9", "space_group": "P4/mmm", "property": "plasma frequency and Fermi velocity", "method": {"name": "r²SCAN", "program": "The DFT code and BoltzTraP2 26.3.1", "known_error": "In our tests on 28 metals, its plasma frequencies missed the measured ones by 13% in the median and were mostly too high, most of all in the magnets Fe and FeSn, at 1.7 and 2.6 times the measured."}, "notes": ["BoltzTraP2 interpolated the bands from 12716 irreducible k-points. The sums over the Fermi surface are at 300 K, without spin–orbit coupling. The plasma frequency is Drude's, unscreened. All electrons are taken to have one mean free path λ, which isn't calculated. Correlations that make electrons heavier are left out.", "These are the figures of the magnetic order that is given, and can change much with that order.", "The remaining notes are on the crystal's structure and ground state.", "r²SCAN can give a metal moments that are too large, or that the real one lacks, and can choose the wrong order."], "caution": "The crystal's structure or ground state is in some doubt; see the notes after the results.", "structure": {"cell": {"a": 3.988, "c": 11.943}, "sites": [["Zr", "2g", 0, 0, 0.3291], ["V", "1a", 0, 0, 0], ["Pt", "1c", 0.5, 0.5, 0], ["Pt", "2e", 0, 0.5, 0.5], ["Pt", "2h", 0.5, 0.5, 0.3311], ["Pt", "4i", 0, 0.5, 0.1615]], "relaxed_in": "r²SCAN", "starting_structure": "a calculated one from the Alexandria database"}, "values": {"plasma_frequency_eV": 2.87, "rms_fermi_velocity_1e5_m_per_s": 3.64, "resistivity_times_mean_free_path_1e-16_ohm_m2": 25.9, "lowest_plasma_frequency_eV": 2.42, "highest_plasma_frequency_eV": 3.08, "resistivity_times_mean_free_path_along_best_axis_1e-16_ohm_m2": 23.3, "resistivity_times_mean_free_path_along_worst_axis_1e-16_ohm_m2": 33.6, "spin_polarisation_of_current_percent": 1}, "ground_state": {"method": "r²SCAN", "program": "dft", "energy_above_hull_meV_per_atom": 17, "magnetic_order": "ferromagnetic", "kind_of_order_is_decided_in_this_method": false}, "notes_on_the_results": {"notes": ["The plasma frequency is 3.08 eV in the ab plane and 2.42 along c, with a root mean square of 2.87.", "The resistivity times λ is 23.3 × 10⁻¹⁶ Ω m² in the ab plane and 33.6 along c, with a harmonic mean of 25.9.", "The mean plasma frequency is 2.04 eV for the majority spin and 2.03 eV for the minority spin, which add in squares. In these sums the two spins have 0.25 and 0.13 states per eV and atom, with root-mean-square velocities of 3.17 and 4.42 × 10⁵ m/s. With one relaxation time, the current's spin polarisation is 1%, in favour of the majority spin.", "The remaining notes are on the crystal's structure and ground state.", "The magnetic order is undecided, since the lowest states are too close to rank with confidence."]}, "run_times": {"this_property": ["r²SCAN single point with band energies, 59 runs (12 atoms, 648 k-points, spin-polarised): from 18 s (bands at 351 k-points) to 1.8 min (bands at 384 k-points) on 16 vCPUs, summing to 55 min.", "BoltzTraP2, band interpolation and Boltzmann transport, 5 runs (12 atoms, 21 bands): from 7 s (50 irreducible k-points) to 37 s (1,734 irreducible k-points) on 4 vCPUs (Intel Xeon), summing to 87 s.", "BoltzTraP2, band interpolation and Boltzmann transport, 2 runs (12 atoms, 21 bands): 2.1 min (4,608 irreducible k-points) and 15 min (12,716 irreducible k-points) on 32 vCPUs (AMD EPYC).", "Together these used 24 vCPU-hours."]}}